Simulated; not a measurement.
{"formula": "SrMnAsO6", "space_group": "P312", "property": "Bader charges", "method": {"name": "r²SCAN+U (U = 1.7 eV on Mn), with Bader's analysis of the density", "program": "our DFT code", "known_error": "In our tests on over 100 crystals, our DFT code's and VASP's mean charges of an element differed by 0.01 e in the median, and by about 0.3 e at most, in perchlorates, where our DFT code's match a calculation with all the electrons."}, "notes": ["A Bader charge is not an oxidation state: in a salt it's usually smaller, and in an alloy it also counts how the atoms share the space.", "Our own script averages the atoms' charges, and gives any maximum of the density on a bond between two like atoms of a non-metal or metalloid to those atoms.", "Electrons between the atoms, as in an electride, count as an atom's unless the density has a maximum there.", "The remaining notes are on the crystal's structure and ground state.", "r²SCAN+U can choose the wrong magnetic order, or give one to a crystal that really has none."], "caution": "The crystal's structure or ground state is in some doubt; see the notes after the results.", "values": {"mean_charges_e": {"Sr": 1.71, "Mn": 2.04, "As": 2.89, "O": -1.11}, "mean_basin_volumes_Å3": {"Sr": 17.5, "Mn": 6.5, "As": 5.8, "O": 14.0}}, "structure": {"cell": {"a": 4.905, "c": 5.447}, "sites": [["Sr", "1a", 0, 0, 0], ["Mn", "1d", "1/3", "2/3", 0.5], ["As", "1f", "2/3", "1/3", 0.5], ["O", "6l", 0.3871, 0.0075, 0.3082]], "relaxed_in": "r²SCAN+U (U = 1.7 eV on Mn)", "starting_structure": "a calculated one from the Alexandria database"}, "ground_state": {"method": "r²SCAN+U", "program": "our DFT code", "energy_above_hull_meV_per_atom": 107, "magnetic_order": "ferromagnetic"}, "notes_on_the_results": {"notes": ["The remaining notes are on the crystal's structure and ground state.", "The Mn ions lie on a symmetry axis and, by a rough count from the net moment, may have their d level partly filled, and no run started from a Jahn–Teller distortion that alternates from ion to ion. So r²SCAN+U could have missed a gap that needs such a distortion, or an order of the orbitals or charges.", "The crystal comes out as a metal with its U, which suits insulators: a U favours moments, and an order of charges or orbitals that would open a gap can be missed."]}, "run_times": {"this_property": ["Our DFT code, r²SCAN+U single point with Bader charges (9 atoms, 10×10×10 k-mesh, spin-polarised): 32 s on 16 vCPUs (AMD EPYC)."]}}